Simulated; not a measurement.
{"series": "Ions by the loss of OH from MCp(OH)3, in the gas", "what_changes": "the central atom, M", "about": "These values are gathered from the members' own records, and the series may have further members that aren't given here. A pair of members is compared in the methods that have both. The methods disagree on it if two put it in opposite orders, each by more than any stated margin, and it's otherwise too close to tell if one is within that margin. Signs are counted likewise. A percentage is null where the mean size is within the margin. Agreement between methods doesn't show that they're right.", "quantities": [{"quantity": "the threshold at 0 K of dissociative attachment, with the electron on what is lost, in eV", "methods_and_checks": ["A threshold is the least energy that an electron has to bring for the parts at rest, with no barrier or resonance calculated, and a negative one means that the step gives out energy. Single points in PySCF, in a triple-zeta basis with diffuse functions (quadruple zeta for CCSD(T)), on ωB97X-D3(BJ) structures, with a shared spin–orbit shift and, unless the value is vertical, zero-point energy. A member may never have been made. Each ion has the lowest form that any start reached. Other isomers weren't searched for, and may lie lower. Thresholds of attachment aren't checked against measurements."], "members": [{"member": "e⁻ + TiCp(OH)3 → TiCp(OH)2 + OH⁻", "ωB97M-V": 2.13, "PBE0-D3(BJ)": 2.28, "r²SCAN-D4": 2.56, "B2GP-PLYP-D3(BJ)": 2.37}, {"member": "e⁻ + ZrCp(OH)3 → ZrCp(OH)2 + OH⁻", "ωB97M-V": 3.33, "PBE0-D3(BJ)": 3.31, "r²SCAN-D4": 3.33, "B2GP-PLYP-D3(BJ)": 3.32}, {"member": "e⁻ + HfCp(OH)3 → HfCp(OH)2 + OH⁻", "ωB97M-V": 3.67, "PBE0-D3(BJ)": 3.61, "r²SCAN-D4": 3.63, "B2GP-PLYP-D3(BJ)": 3.64}], "agreement": {"margin": 0.05, "all methods": {"on_each_member's_sign": {"agree": 3, "disagree": 0}, "on_each_pair's_order": {"agree": 3, "disagree": 0}}, "PBE0-D3(BJ) against ωB97M-V": {"on_each_member's_sign": {"agree": 3, "disagree": 0}, "on_each_pair's_order": {"agree": 3, "disagree": 0}, "mean_difference": 0.0233, "mean_absolute_difference_as_percent_of_the_mean_size": 2.5, "mean_absolute_difference_in_changes_between_members_as_percent_of_their_mean_size": 13.6}, "r²SCAN-D4 against ωB97M-V": {"on_each_member's_sign": {"agree": 3, "disagree": 0}, "on_each_pair's_order": {"agree": 3, "disagree": 0}, "mean_difference": 0.13, "mean_absolute_difference_as_percent_of_the_mean_size": 5.1, "mean_absolute_difference_in_changes_between_members_as_percent_of_their_mean_size": 30.5}, "B2GP-PLYP-D3(BJ) against ωB97M-V": {"on_each_member's_sign": {"agree": 3, "disagree": 0}, "on_each_pair's_order": {"agree": 3, "disagree": 0}, "mean_difference": 0.0667, "mean_absolute_difference_as_percent_of_the_mean_size": 3.1, "mean_absolute_difference_in_changes_between_members_as_percent_of_their_mean_size": 17.5}}}, {"quantity": "the threshold at 0 K of dissociative ionisation, in eV", "methods_and_checks": ["A threshold is the least energy that an electron has to bring for the parts at rest, with no barrier or resonance calculated, and a negative one means that the step gives out energy. Single points in PySCF, in a triple-zeta basis with diffuse functions (quadruple zeta for CCSD(T)), on ωB97X-D3(BJ) structures, with a shared spin–orbit shift and, unless the value is vertical, zero-point energy. A member may never have been made. Each ion has the lowest form that any start reached. Other isomers weren't searched for, and may lie lower. The check that follows covers only the members that are marked as within it. On 16 measured thresholds of dissociative ionisation (of halomethanes, three hydrides and three carbonyls), ωB97M-V is off by a mean of 0.25 eV (2.1%), which passes the limit of 3% that was set beforehand, as do its trends."], "members": [{"member": "e⁻ + TiCp(OH)3 → TiCp(OH)2⁺ + OH + 2 e⁻", "ωB97M-V": 10.69, "PBE0-D3(BJ)": 10.6, "r²SCAN-D4": 10.75, "B2GP-PLYP-D3(BJ)": 10.69}, {"member": "e⁻ + ZrCp(OH)3 → ZrCp(OH)2⁺ + OH + 2 e⁻", "ωB97M-V": 10.95, "PBE0-D3(BJ)": 10.81, "r²SCAN-D4": 10.93, "B2GP-PLYP-D3(BJ)": 10.97}, {"member": "e⁻ + HfCp(OH)3 → HfCp(OH)2⁺ + OH + 2 e⁻", "ωB97M-V": 11.19, "PBE0-D3(BJ)": 11.05, "r²SCAN-D4": 11.19, "B2GP-PLYP-D3(BJ)": 11.22}], "agreement": {"margin": 0.05, "all methods": {"on_each_member's_sign": {"agree": 3, "disagree": 0}, "on_each_pair's_order": {"agree": 3, "disagree": 0}}, "PBE0-D3(BJ) against ωB97M-V": {"on_each_member's_sign": {"agree": 3, "disagree": 0}, "on_each_pair's_order": {"agree": 3, "disagree": 0}, "mean_difference": -0.123, "mean_absolute_difference_as_percent_of_the_mean_size": 1.1, "mean_absolute_difference_in_changes_between_members_as_percent_of_their_mean_size": 10.0}, "r²SCAN-D4 against ωB97M-V": {"on_each_member's_sign": {"agree": 3, "disagree": 0}, "on_each_pair's_order": {"agree": 3, "disagree": 0}, "mean_difference": 0.0133, "mean_absolute_difference_as_percent_of_the_mean_size": 0.2, "mean_absolute_difference_in_changes_between_members_as_percent_of_their_mean_size": 16.0}, "B2GP-PLYP-D3(BJ) against ωB97M-V": {"on_each_member's_sign": {"agree": 3, "disagree": 0}, "on_each_pair's_order": {"agree": 3, "disagree": 0}, "mean_difference": 0.0167, "mean_absolute_difference_as_percent_of_the_mean_size": 0.2, "mean_absolute_difference_in_changes_between_members_as_percent_of_their_mean_size": 6.0}}}, {"quantity": "the threshold at 0 K of dissociative attachment, with the electron on what remains, in eV", "methods_and_checks": ["A threshold is the least energy that an electron has to bring for the parts at rest, with no barrier or resonance calculated, and a negative one means that the step gives out energy. Single points in PySCF, in a triple-zeta basis with diffuse functions (quadruple zeta for CCSD(T)), on ωB97X-D3(BJ) structures, with a shared spin–orbit shift and, unless the value is vertical, zero-point energy. A member may never have been made. Each ion has the lowest form that any start reached. Other isomers weren't searched for, and may lie lower. Thresholds of attachment aren't checked against measurements."], "members": [{"member": "e⁻ + TiCp(OH)3 → TiCp(OH)2⁻ + OH", "note": "The singlet of TiCp(OH)2⁻ lies too close to its triplet to be sure of its spin.", "ωB97M-V": 3.82, "PBE0-D3(BJ)": 3.86, "r²SCAN-D4": 4.18, "B2GP-PLYP-D3(BJ)": 4.2}, {"member": "e⁻ + HfCp(OH)3 → HfCp(OH)2⁻ + OH", "ωB97M-V": 5.32, "PBE0-D3(BJ)": 5.11, "r²SCAN-D4": 5.18, "B2GP-PLYP-D3(BJ)": 5.21}], "agreement": {"margin": 0.05, "all methods": {"on_each_member's_sign": {"agree": 2, "disagree": 0}, "on_each_pair's_order": {"agree": 1, "disagree": 0}}, "PBE0-D3(BJ) against ωB97M-V": {"on_each_member's_sign": {"agree": 2, "disagree": 0}, "on_each_pair's_order": {"agree": 1, "disagree": 0}, "mean_difference": -0.085, "mean_absolute_difference_as_percent_of_the_mean_size": 2.7, "mean_absolute_difference_in_changes_between_members_as_percent_of_their_mean_size": 16.7}, "r²SCAN-D4 against ωB97M-V": {"on_each_member's_sign": {"agree": 2, "disagree": 0}, "on_each_pair's_order": {"agree": 1, "disagree": 0}, "mean_difference": 0.11, "mean_absolute_difference_as_percent_of_the_mean_size": 5.5, "mean_absolute_difference_in_changes_between_members_as_percent_of_their_mean_size": 33.3}, "B2GP-PLYP-D3(BJ) against ωB97M-V": {"on_each_member's_sign": {"agree": 2, "disagree": 0}, "on_each_pair's_order": {"agree": 1, "disagree": 0}, "mean_difference": 0.135, "mean_absolute_difference_as_percent_of_the_mean_size": 5.4, "mean_absolute_difference_in_changes_between_members_as_percent_of_their_mean_size": 32.7}}}]}